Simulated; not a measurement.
{"formula": "K3Np3SnSe8", "space_group": "R-3m", "property": "relaxed structure and formation energy", "method": {"name": "r²SCAN+rVV10", "program": "dft", "known_error": "On compounds of Pa to Cm in our tests, with or without rVV10, it missed over 50 measured formation enthalpies by 0.07 to 0.08 eV per atom and 147 volumes by 2.2% on average."}, "notes": ["A learned potential took the relaxation's first steps, and DFT finished it. No distortion of lower symmetry was looked for, except any that an order of spins or orbitals brings, so the crystal may be unstable against one.", "The values with spin–orbit coupling rest on a further run, with no atom moved and the spins started along c. All the others leave it out. With Pa to Cm we haven't tested the coupling's effect on the formation energy against measurement, and it can differ much between functionals and between programs.", "The hull is built from a list of measured and predicted phases of these elements, in the same method. Most of those were relaxed by a learned potential and then loosely by DFT, which in a few left the potential's cell as it was.", "In our tests the cohesive energies of Th to Cm missed by up to 1 eV per atom.", "The states at the Fermi level are averaged over about 0.1 eV.", "A label such as Se1 counts that element's sites, in the structure's order.", "The formation energy is relative to bcc K, α-Np, grey Sn and trigonal Se.", "Our list of phases has no other structure of this formula, so none was compared.", "A partly filled 5f shell has several states in r²SCAN, and a calculation can end in one that is up to 0.1 eV per atom above the lowest, with another gap and another ranking of the magnetic orders.", "The moments on neptunium are the spins alone, without the orbital moment, which opposes the spin and is usually as large or larger. The real moments on neptunium, and their order, may be quite different, or they may vanish.", "Neptunium has no stable isotope, so this crystal is radioactive.", "r²SCAN+rVV10 can give a metal moments that are too large, or that the real one lacks, and can choose the wrong order."], "caution": "Some of these results are doubtful; see the notes after them.", "values": {"formation_energy_eV_per_atom": -1.514, "energy_above_hull_meV_per_atom": 25, "cohesive_energy_eV_per_atom": 4.35, "band_gap_eV": 0.0, "states_at_fermi_level_per_eV_per_atom": 0.31, "unenhanced_sommerfeld_coefficient_mJ_per_K2_per_mol_of_atoms": 0.74, "density_g_per_cm3": 5.59, "volume_Å3_per_atom": 31.27, "magnetic_order": "antiferromagnetic", "kind_of_order_is_decided_in_this_method": false, "net_moment_μB_per_formula_unit": 0.0, "formation_energy_with_spin_orbit_eV_per_atom": -1.478, "band_gap_with_spin_orbit_eV": 0.0, "states_at_fermi_level_with_spin_orbit_per_eV_per_atom": 0.42, "dimensions_of_bonding": 3, "is_polar": false, "nearest_neighbours_Å": {"Sn–Se": 2.85, "Np–Se": 2.9, "K–Se": 3.28}, "neighbours": {"K": "6 Se (2 at 3.28 and 4 at 3.31 Å) [KSe₆ octahedron, angles 78 to 102°]", "Np": "6 Se (4 at 2.90 and 2 at 2.92 Å) [NpSe₆ octahedron, angles 84 to 96°]", "Sn": "6 Se at 2.85 Å [SnSe₆ octahedron, angles 86 to 94°]", "Se1": "3 Np at 2.92 Å and 3 K at 3.28 Å", "Se2": "1 Sn at 2.85 Å, 2 Np at 2.90 Å and 2 K at 3.31 Å"}, "lowest_mixture_of_other_formulas": [{"formula": "KNpSe2", "space_group": "R-3m", "share_of_atoms": 0.571, "formation_energy_eV_per_atom": -1.807, "structure_is_from": "Alexandria"}, {"formula": "K2Sn2Se5", "space_group": "C2/c", "share_of_atoms": 0.257, "formation_energy_eV_per_atom": -0.865, "structure_is_from": "the Materials Project"}, {"formula": "Np3Se5", "space_group": "Pnma", "share_of_atoms": 0.152, "formation_energy_eV_per_atom": -1.8, "structure_is_from": "the Materials Project"}, {"formula": "SnSe", "space_group": "Pnma", "share_of_atoms": 0.019, "formation_energy_eV_per_atom": -0.478, "structure_is_from": "the Materials Project"}], "energy_above_that_mixture_meV_per_atom": 25}, "structure": {"cell": {"a": 8.45, "c": 22.754}, "sites": [["K", "9d", 0.5, 0, 0.5], ["Np", "9e", 0.5, 0, 0], ["Sn", "3a", 0, 0, 0], ["Se", "6c", 0, 0, 0.2632], ["Se", "18h", 0.1696, 0.8304, 0.5991]], "relaxed_in": "r²SCAN+rVV10", "before_relaxation": {"source": "a calculated one from the Alexandria database", "space_group": "R-3m", "cell": {"a": 8.509, "c": 22.9}, "sites": [["K", "9d", 0.5, 0, 0.5], ["Np", "9e", 0.5, 0, 0], ["Sn", "3a", 0, 0, 0], ["Se", "6c", 0, 0, 0.2652], ["Se", "18h", 0.1587, 0.8413, 0.5998]]}}, "notes_on_the_results": {"notes": ["Through its 6 Se, Np shares edges with 4 Np and 2 Sn. Through its 6 Se, Sn shares edges with 6 Np. That count leaves out K.", "The magnetic order is undecided, since the lowest states are too close to rank with confidence.", "Its Fermi level lies about 0.5 eV below a gap of about 0.7 eV, with 4 holes between them for every 30 atoms. r²SCAN puts the filled 5f levels of neptunium too high and the empty ones too low, which can close a gap."]}, "run_times": {"relaxation_and_ground_state": ["The learned potential PET-OMat, first guess at the structure, which DFT may not use (15 atoms): 7 s on 4 vCPUs (Intel Xeon).", "r²SCAN+rVV10 single point (15 atoms, 25 k-points, spin-polarised): 7.0 min on 4 vCPUs (Intel Xeon).", "r²SCAN+rVV10 single point, 13 runs (spin-polarised): from 25 s (15 atoms, 98 k-points, light settings) to 47 min (30 atoms, 54 k-points, light settings) on 16 vCPUs, summing to 1.7 h.", "r²SCAN+rVV10 single point, 2 runs (spin-polarised): 11 min (15 atoms, 200 k-points) and 11 min (30 atoms, 108 k-points) on 32 vCPUs (Intel Xeon).", "r²SCAN+rVV10 relaxation, 7 runs (spin-polarised): from 6.8 min to 26 min (both of those: 15 atoms, 108 k-points, 6 steps) on 16 vCPUs (Intel Xeon), summing to 1.9 h.", "r²SCAN+rVV10 relaxation, 2 runs (spin-polarised): 54 min (15 atoms, 200 k-points, 7 steps) and 64 min (30 atoms, 24 k-points, 6 steps) on 32 vCPUs (Intel Xeon).", "r²SCAN+rVV10 relaxation, with its SCF unconverged, 2 runs (spin-polarised): 8.6 min (15 atoms, 200 k-points) and 12 min (30 atoms, 24 k-points) on 16 vCPUs (Intel Xeon).", "r²SCAN+rVV10 single point, with its SCF unconverged, 2 runs (15 atoms, spin-polarised): 5.7 min (108 k-points, light settings) and 11 min (200 k-points) on 16 vCPUs (Intel Xeon).", "r²SCAN+rVV10 single point with band energies (30 atoms, 108 k-points, bands at 35 k-points, spin-polarised): 14 min on 16 vCPUs (Intel Xeon).", "r²SCAN+rVV10 single point with density of states (30 atoms, 25 k-points, 200-point k-mesh for the density of states, spin-polarised): 3.8 min on 16 vCPUs (Intel Xeon).", "r²SCAN+rVV10+SOC single point with density of states, with its SCF unconverged (30 atoms, 25 k-points, 200-point k-mesh for the density of states): 55 min on 16 vCPUs (Intel Xeon).", "r²SCAN+rVV10+SOC single point with density of states (30 atoms, 25 k-points, 200-point k-mesh for the density of states): 94 min on 32 vCPUs (Intel Xeon).", "Together these used 213 vCPU-hours."]}}